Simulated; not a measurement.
{"formula": "NiAu2Zn4", "space_group": "I4/mmm", "property": "plasma frequency and Fermi velocity", "method": {"name": "r²SCAN", "program": "The DFT code and BoltzTraP2 26.3.1", "known_error": "In our tests on 28 metals, its plasma frequencies missed the measured ones by 13% in the median and were mostly too high, most of all in the magnets Fe and FeSn, at 1.7 and 2.6 times the measured."}, "notes": ["BoltzTraP2 interpolated the bands from 525 irreducible k-points. The sums over the Fermi surface are at 300 K, without spin–orbit coupling. The plasma frequency is Drude's, unscreened. All electrons are taken to have one mean free path λ, which isn't calculated. Correlations that make electrons heavier are left out."], "structure": {"cell": {"a": 4.197, "c": 12.119}, "sites": [["Ni", "2a", 0, 0, 0], ["Au", "4e", 0, 0, 0.2416], ["Zn", "8g", 0, 0.5, 0.1047]], "relaxed_in": "r²SCAN", "starting_structure": "a calculated one from the Alexandria database"}, "values": {"plasma_frequency_eV": 7.45, "rms_fermi_velocity_1e5_m_per_s": 9.48, "resistivity_times_mean_free_path_1e-16_ohm_m2": 8.66, "lowest_plasma_frequency_eV": 7.2, "highest_plasma_frequency_eV": 7.56, "resistivity_times_mean_free_path_along_best_axis_1e-16_ohm_m2": 8.41, "resistivity_times_mean_free_path_along_worst_axis_1e-16_ohm_m2": 9.21}, "ground_state": {"method": "r²SCAN", "program": "dft", "energy_above_hull_meV_per_atom": 60, "magnetic_order": "none"}, "notes_on_the_results": {"notes": ["The plasma frequency is 7.56 eV in the ab plane and 7.20 along c, with a root mean square of 7.45. On their own k-mesh, these sums have 0.36 states per eV and atom at the Fermi level.", "The resistivity times λ is 8.41 × 10⁻¹⁶ Ω m² in the ab plane and 9.21 along c, with a harmonic mean of 8.66."]}, "run_times": {"this_property": ["r²SCAN single point with band energies, 2 runs (7 atoms, 400 k-points): 14 s (bands at 87 k-points) and 16 s (bands at 180 k-points) on 4 vCPUs (AMD EPYC).", "r²SCAN single point with band energies, 3 runs (7 atoms, 400 k-points): from 7 s to 12 s (both of those: bands at 320 k-points) on 16 vCPUs (AMD EPYC), summing to 29 s.", "BoltzTraP2, band interpolation and Boltzmann transport, 3 runs (7 atoms, 6 bands): from 22 s (87 irreducible k-points) to 25 s (180 irreducible k-points) on 4 vCPUs (AMD EPYC), summing to 69 s.", "Together these used 14 vCPU-minutes."]}}